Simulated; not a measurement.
{"formula": "SnS2", "space_group": "P-3m1", "property": "the gap in a hybrid whose share of exact exchange follows the crystal's screening", "method": {"name": "a dielectric-dependent hybrid, starting from the crystal as relaxed in r²SCAN+rVV10", "program": "dft", "run_in": "DD-r²SCANH with spin–orbit coupling", "in_general": "DD-r²SCANH is r²SCAN with a share 1/ε∞ of exact exchange at every range. Elements beyond Ni bring spin–orbit coupling, except beside some lanthanides. Zero-point motion, narrowing wide gaps by up to 1 eV, is omitted. Allowing for both, over 39 solids (Riemelmoser et al., 2026, Nat. Commun. 17, 8323) its mean error was 0.1 eV for gaps under 4.5 eV and 0.4 above. HSE06 rivals it only below 2 eV. The DFT code gives the permittivity and the levels, and our own scripts find the band edges among them.", "caveats": ["This hybrid has no fitted number, but its authors chose r²SCAN as its base by agreement with measured band gaps, and this crystal may have been among those compared."]}, "values": {"band_gap_by_DD-r²SCANH_in_eV": 2.61, "excess_of_the_least_direct_gap_over_the_band_gap_by_DD-r²SCANH_in_eV": 0.45, "electronic_permittivity_by_r²SCAN": 6.72}, "structure": {"cell": {"a": 3.661, "c": 5.965}, "sites": [["Sn", "1a", 0, 0, 0], ["S", "2d", "1/3", "2/3", 0.2455]], "relaxed_in": "r²SCAN+rVV10", "starting_structure": "a measured one from the Crystallography Open Database"}, "notes_on_the_results": {"notes": ["The DFT code calculated the crystal as relaxed in r²SCAN+rVV10, with no atom moved, in the dielectric-dependent hybrid DD-r²SCANH, which here is r²SCAN with 14.9% exact exchange at every range.", "That share is the inverse of the electronic permittivity, which by perturbation theory in r²SCAN is 6.72, the mean of the principal values 5.18, 7.49 and 7.49.", "Band gap in DD-r²SCANH, with spin–orbit coupling: 2.61 eV, indirect, from a point near k = (0.07, 0.07, 0) to a point near k = (0, 0.47, 0.31). The least direct gap is 3.06 eV, at a point near k = (0, 0.46, 0.24). Without the coupling the band gap is the same. Here k is in the reciprocal axes of the conventional cell."]}, "run_times": {"this_calculation": ["r²SCAN DFPT permittivity and Born charges with their ground state (3 atoms, 243 k-points, 400-point k-mesh for the field's response in a reduced basis): 28 s on 4 vCPUs (AMD EPYC 9R45).", "r²SCAN-based global hybrid single point with band energies (3 atoms, 196 k-points, bands at 6 k-points): 23 s on 16 vCPUs (AMD EPYC).", "r²SCAN+SOC single point with band energies (3 atoms, 108 k-points, with a search for the band edges over many further k-points): 69 s on 4 vCPUs (Intel Xeon).", "r²SCAN-based global hybrid+SOC single point with band energies (3 atoms, 196 k-points, bands at 4 k-points): 68 s on 16 vCPUs (Intel Xeon).", "Together these used 31 vCPU-minutes."]}}